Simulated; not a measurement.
{"material": "amorphous Sb₁₁Se₈₂S₇", "nominal_atomic_percent": {"S": 7.0, "Sb": 11.0, "Se": 82.0}, "how_its_cells_were_made": "A learned potential (a NEP) cooled 6 melts of about 100 atoms (starting temperature 1200 K) at 0.7 K/ps, under 0.3 GPa, and another, PET-MAD, annealed them. VASP, in r²SCAN+rVV10 without spin, then relaxed each glass's atoms and volume at 0 K. The melts were cooled under a load, which was chosen to bring six trial glasses near their measured densities. So fast a quench leaves more disorder than a real glass has, and the composition may really crystallise or unmix.", "cell": "Number 1 of 6. One cell's values scatter about the glass's.", "atoms_in_the_cell": {"S": 7, "Sb": 12, "Se": 85}, "structure": {"method": "A learned potential's quench, last relaxed in r²SCAN+rVV10 by our DFT code.", "cubic_cell_side_angstrom": 14.693, "positions_angstrom": {"S": [[5.01, 2.82, 6.15], [2.75, 10.41, 1.03], [1.7, 12.02, 1.75], [9.91, 7.8, 12.66], [5.34, 0.95, 0.64], [4.65, 0.95, 6.7], [9.25, 9.12, 2.82]], "Sb": [[11.5, 7.62, 3.45], [13.19, 1.57, 3.34], [14.55, 7.81, 1.47], [5.61, 3.4, 1.07], [6.81, 8.67, 3.81], [10.43, 0.39, 1.94], [11.75, 3.12, 14.48], [11.13, 11.08, 8.41], [2.98, 10.73, 5.19], [8.8, 5.17, 2.09], [3.41, 5.49, 3.74], [6.59, 12.26, 5.74]], "Se": [[5.95, 12.16, 13.13], [4.26, 13.63, 3.76], [3.11, 13.74, 1.73], [12.01, 14.36, 11.0], [2.36, 2.55, 10.31], [8.78, 0.53, 4.71], [14.12, 13.96, 10.16], [7.96, 12.85, 8.05], [7.95, 3.94, 0.02], [0.69, 5.54, 13.49], [0.87, 11.26, 6.74], [6.46, 1.35, 9.82], [7.03, 5.71, 11.62], [9.51, 3.36, 7.58], [9.58, 12.93, 4.75], [2.84, 2.44, 13.51], [0.99, 9.19, 12.67], [7.86, 0.69, 2.56], [2.12, 7.1, 12.43], [14.23, 13.89, 2.87], [5.69, 8.68, 11.88], [10.21, 11.18, 12.28], [13.4, 10.44, 9.59], [1.46, 8.39, 7.88], [12.67, 11.61, 0.45], [8.15, 10.14, 6.15], [8.29, 7.89, 14.19], [7.71, 3.8, 4.03], [13.96, 2.28, 0.91], [3.86, 7.58, 2.31], [13.32, 9.43, 3.16], [4.62, 6.79, 8.93], [4.35, 0.67, 13.34], [9.09, 13.17, 11.7], [13.25, 13.98, 0.66], [8.55, 4.13, 10.8], [8.33, 8.21, 9.23], [9.62, 5.55, 6.66], [0.81, 13.29, 12.04], [10.38, 0.94, 14.09], [10.97, 8.27, 5.93], [11.76, 10.54, 5.91], [10.28, 12.51, 2.5], [2.43, 4.03, 1.86], [11.55, 2.01, 10.41], [2.72, 10.54, 13.52], [8.9, 9.82, 0.77], [14.06, 7.96, 6.86], [0.3, 13.47, 6.05], [11.12, 3.95, 2.16], [0.18, 2.62, 11.15], [4.45, 4.15, 13.56], [7.58, 9.7, 10.88], [14.19, 4.83, 11.57], [6.89, 8.6, 7.44], [4.51, 11.5, 7.1], [7.82, 2.03, 11.62], [12.76, 8.48, 10.78], [11.29, 2.19, 6.68], [12.82, 2.47, 8.55], [13.47, 5.96, 7.96], [12.15, 8.15, 0.45], [4.96, 5.2, 10.58], [11.79, 6.94, 9.31], [3.99, 13.88, 10.3], [3.05, 8.18, 6.14], [14.15, 5.67, 2.9], [1.81, 2.59, 7.94], [2.98, 0.04, 5.48], [11.82, 13.55, 7.88], [2.33, 2.24, 3.44], [7.56, 5.63, 5.5], [12.61, 13.4, 5.64], [3.21, 4.13, 7.03], [5.84, 10.86, 3.18], [12.51, 11.53, 12.81], [11.54, 6.56, 13.45], [2.16, 12.36, 10.4], [5.68, 12.36, 10.81], [7.71, 13.74, 13.5], [4.05, 8.73, 10.24], [1.12, 6.68, 4.31], [6.1, 7.21, 1.62], [7.92, 0.51, 8.18], [0.42, 2.68, 4.73]]}}, "density": {"method": "The volume that VASP's r²SCAN+rVV10 gave after the learned potential's quench.", "known_error": "It was about 4% under the measured density in 32 chalcogenide glasses and films.", "g_per_cm3": 4.4}, "thermal_conductivity": {"method": "Calculated by the harmonic theory of Allen and Feldman, in r²SCAN+rVV10 without spin, by our plane-wave PAW DFT code. That relaxed the cell's atoms again at its volume, to 0.003 eV/Å, and found its force constants by perturbation theory, at 300 eV and Γ. They were interpolated to 4×4×4 wavevectors, with the long-ranged forces of the Born charges. A mode's diffusivity sums its couplings to the others by the heat flux, and we gave that sum's delta function a Gaussian's standard deviation of 0.33 meV, which is four spacings of the lower half of the modes. The modes have Bose–Einstein statistics, and the structure is frozen at every temperature. Anharmonicity, the long free paths of sound waves, any electrons' heat and a film's interfaces are left out.", "known_error": "It usually reads low, and it failed its check on changes. For about 35 chalcogenide glasses and films at room temperature, it gave a median of about 0.75 of the measured value, and 0.6 to 1.15 for eight in ten. Most bulk selenides read about 0.7, as did Ge₂Sb₂Te₅, the best-measured film, while one laboratory's films and two Te-rich glasses mostly read high. It followed the changes among bulk Ge–Ga–Se glasses, but among like tellurides it did worse than assuming none. Other temperatures are unchecked, and many such glasses soften or crystallise below 600 K.", "cautions": ["Some of these results are doubtful; see the notes after them."], "at_300_k_w_per_m_k": 0.14, "along_x_y_and_z_at_300_k_w_per_m_k": [0.149, 0.143, 0.128], "by_temperature_w_per_m_k": {"100 K": 0.13, "150 K": 0.136, "200 K": 0.138, "250 K": 0.139, "300 K": 0.14, "400 K": 0.14, "500 K": 0.141, "600 K": 0.141}, "notes_on_the_results": {"cautions": ["In this cell, some interpolated modes away from Γ are imaginary, and are left out."]}}, "run_times": ["r²SCAN+rVV10 relaxation, perturbation theory with a field and Allen–Feldman sums in our DFT code (104 atoms): 2,812 s on 16 vCPUs (AMD EPYC)."]}